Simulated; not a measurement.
{"formula": "Cs3Bi2Br6Cl3", "space_group": "P-3m1", "property": "electric field gradients and quadrupole couplings", "method": {"name": "r²SCAN+rVV10", "program": "dft", "known_error": "In our tests on 74 crystals, 83 quadrupole couplings of various elements lay typically 10% from the measured ones, and within 25% four times in five, though small ones can be far off."}, "notes": ["The gradients are for atoms at rest. Vzz is the tensor's principal value of largest size. A coupling is the size of eQVzz/h, for the isotope's tabulated quadrupole moment Q (Stone, IAEA, INDC(NDS)-0833, 2021, and for Bi arXiv:2503.19488). A site's number counts its element's sites in the structure's order. The gradients are calculated with harder PAW data than usual, which can change the gradients at elements other than Bi by about a tenth.", "Spin–orbit coupling is left out, which can move the gradients at and beside Bi. In our tests it moved some heavy elements' by next to nothing, and Bi's in Bi₂Se₃ by over half.", "The remaining notes are on the crystal's structure and ground state.", "Without spin–orbit coupling, the gap in r²SCAN+rVV10 of a compound of Pb, Bi or Po can be far wider than the real one, as it is in PbTe and Bi₂Te₃.", "With spin–orbit coupling a gap in r²SCAN+rVV10 is usually too narrow, so it needn't be nearer the real one than the gap without."], "structure": {"cell": {"a": 7.783, "c": 9.575}, "sites": [["Cs", "1a", 0, 0, 0], ["Cs", "2d", "1/3", "2/3", 0.3312], ["Bi", "2d", "1/3", "2/3", 0.8184], ["Br", "6i", 0.1632, 0.8368, 0.664], ["Cl", "3e", 0.5, 0, 0]], "relaxed_in": "r²SCAN+rVV10", "starting_structure": "a calculated one, made by putting other elements into a structure from the Materials Project or the Crystallography Open Database and relaxing it with the learned potential PET-OMat"}, "values": {"sites": {"Cs1": {"Vzz_1e21_V_per_m2": -2.37, "asymmetry": 0.0, "isotope": "133Cs", "quadrupole_coupling_size_MHz": 0.197, "highest_NQR_line_MHz": 0.042}, "Cs2": {"Vzz_1e21_V_per_m2": 1.44, "asymmetry": 0.0, "isotope": "133Cs", "quadrupole_coupling_size_MHz": 0.119, "highest_NQR_line_MHz": 0.026}, "Bi": {"Vzz_1e21_V_per_m2": -3.24, "asymmetry": 0.0, "Vzz_axis": "along c", "isotope": "209Bi", "quadrupole_coupling_size_MHz": 33.1, "highest_NQR_line_MHz": 5.51}, "Br": {"Vzz_1e21_V_per_m2": 26.6, "asymmetry": 0.0, "isotope": "79Br", "quadrupole_coupling_size_MHz": 198, "highest_NQR_line_MHz": 99.2}, "Cl": {"Vzz_1e21_V_per_m2": 10.3, "asymmetry": 0.01, "isotope": "35Cl", "quadrupole_coupling_size_MHz": 20.3, "highest_NQR_line_MHz": 10.1}}}, "ground_state": {"method": "r²SCAN+rVV10", "program": "dft", "energy_above_hull_meV_per_atom": 0, "magnetic_order": "none"}, "notes_on_the_results": {"notes": ["By Löwdin's projections, Bi's p orbital along the axis of Vzz holds 0.67 electrons, and the two across it 0.66 each on average. These counts move charge from anions to cations, so they compare only between sites with like neighbours, and to about 0.03 electron. In our tests an imbalance of under 0.2 electron followed the gradient poorly."]}, "run_times": {"this_property": ["r²SCAN+rVV10 single point with electric field gradients (14 atoms, 100 k-points, 800 eV cutoff): 87 s on 4 vCPUs (Intel Xeon).", "r²SCAN+rVV10 single point (14 atoms, 100 k-points): 40 s on 4 vCPUs (Intel Xeon).", "Together these used 8.5 vCPU-minutes."]}}